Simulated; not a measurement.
{"step": "AlH(CH3)2* → AlH(CH3)* + CH3*", "covered_by": "Br*, 10 in the cell, or 8.6 a nm²", "face": "Al₃Sc(111)", "about": "Part of a network of reactions for the thermal atomic layer deposition of Al3Sc on itself. The slab was cut from the crystal at rev-vdW-DF2's lattice (a = 4.094 Å), and is 7.3 Å thick, with its lowest 50% of atoms held and Al and Sc outermost. In rev-vdW-DF2 it had the lowest surface energy of 9 endings of 5 low-index faces that aren't polar, each in its smallest cell, at chemical potentials midway between those of the film's equilibria with its two neighbouring solids. In rev-vdW-DF2's tests of this slab with Cl, CO and an adatom, a finer k-mesh than the energies' moved an energy of adsorption by up to 0.03 eV (2.3%), a wider cell (where the site was the same) by 0.04 eV (2.8%), and more held layers by 0.11 eV (7.6%), where the percentages are of those energies' mean size.", "method": "Plane-wave PAW DFT in our DFT code. rev-vdW-DF2 made the structures and vibrations, from starts that learned potentials proposed, and r²SCAN+rVV10, optB88-vdW and RPBE are single points on those structures. optB88-vdW is close kin to rev-vdW-DF2, so their agreement shows little. RPBE has no dispersion, so it binds large fragments too weakly, to the slab and to each other. A star marks what is adsorbed. Energies are electronic, with no zero-point energy unless they say so. PET-MAD ran with D3 dispersion. The slab is Al48Sc16, with its lowest 32 atoms held, in a cell of 1.16 nm² by 25 Å, with a dipole correction. Its k-mesh is 2×2 shifted for structures and 3×3 shifted for energies, which are extrapolated from a Gaussian smearing of 0.2 eV. Each energy had a search for lower electronic states. rev-vdW-DF2's also tested for a magnet, and the other methods have spin only where it found one. In a bond or a structure the slab's atoms are marked (s) and the layer's (l), and z is from the slab's highest atom under the layer alone. Atoms count as bonded within 1.22 times the sum of their covalent radii plus 0.1 Å, and hollows of different stacking aren't told apart. Wavenumbers are with the slab held still, so by the reduced mass the stretch of a bond to one of its atoms is too low, by up to about half where that atom is much the lighter. The layer is held still too, so the stretch of a heavy atom's bond to one of its light atoms can be several times too low. The layer's copies are spectators, and whatever the equation names is added to them. Every structure has that same count, which stay whole on the slab but are arranged anew, and its energy is taken against the layer alone, as its own search arranged it, which needn't be the lowest way. What is added can squeeze the spectators into the rest of a small cell, which can cost more than on a wide face at this coverage. Only a metal atom that is added, bare or in a complex, may bond to spectators, and not if one of its ligands is their like. Any other bond to one counts as another species, and so as another step. Whether such a layer would form, or last at a process's temperature, isn't tested here. Each reactant and product is at its lowest found, in a cell of its own with the whole layer. But AlH(CH3)2* was sought by landing the free molecule, so a lower form may lie behind a barrier. A path may pass through such a form, and the values still count from the given one.", "the_layer_alone_in_rev-vdW-DF2": {"copies_by_their_bonds": {"Br to 1 Al and 1 Sc": 10}}, "search": "The learned potential PET-MAD began 36 scans and 80 guesses with the bonds half made, tried tops in 64 further arrangements of the spectators, and refined the lowest. DFT tried 2 of its lowest paths, and a lower one may exist. Moves between sites, of the spectators too, are taken to be faster than the step.", "known_errors": ["Against 15 barriers of small molecules on Ru, Rh, Ir and NiAl, derived from measurements (three are those of functionals that match molecular beams, one of them RPBE), the mean absolute error was 0.41 eV (46% of the mean size) in rev-vdW-DF2, 0.50 (55%) in r²SCAN+rVV10, 0.35 (39%) in optB88-vdW and 0.16 (18%) in RPBE. On average rev-vdW-DF2 put the 7 from the gas 0.56 eV (77%) too low, the 5 splittings on the surface 0.29 eV (31%) too low and the 3 recombinations 0.28 eV (22%) too high. In rev-vdW-DF2, 29 differences between them of over 0.2 eV (0.87 on average) were 58% off, and 86% had the right sign. So rev-vdW-DF2 missed our pass mark (0.2 eV and 25%, with differences under 50% off and 85% right in sign). RPBE met it. Trends between faces are barely tested. No measured case had a halogen, a precursor or a large ligand, or was on Mo or a silicide.", "In all 26 whole reactions that were checked against tabulated enthalpies (of metal halides, carbonyls and RuO₄), all four methods put the way from the gaseous precursor to the film too far uphill, by a mean 1.6 to 1.9 eV a molecule (47% to 57% of the mean size). Their spread doesn't show this error, and how it's shared among the steps is unknown.", "That check is of clean faces. Among spectators only two values were checked, water's binding among O on Ru and CO's barrier to burning among O on Rh (with 0.44 of a layer, against the measured 0.5), and the mean absolute error was 0.18 eV (20% of the mean size) in rev-vdW-DF2, 0.33 (37%) in r²SCAN+rVV10, 0.18 (21%) in optB88-vdW and 0.27 (30%) in RPBE. These are too few for a pass.", "A lower arrangement may exist. A fragment that is no step's reactant has seldom had such a start.", "Of 161 random states and tops on covered faces, a search twice as long from another seed found one lower by over 0.1 eV for 29 (18%), by 1.12 eV at most, and only a higher one for 25. It found one for 1 of the 2 that had none.", "In 14 random cases with no spin in the narrower cells, VASP's r²SCAN+rVV10 gave the saddles' heights over their two ends within 0.008 eV of this program's on average (1.0% of their mean size), and 0.04 eV at worst."], "outcome": "On the lowest proposed path DFT found no saddle, and its products relaxed straight back to the reactants. The path may rise further, so the barrier is a lower bound for it. The top is no stationary point: DFT relaxed it with its reacting coordinates held where PET-MAD's path was highest, and with springs on any other bond within the adsorbate that was about to part.", "top_above_the_reactants_eV": {"covered": {"rev-vdW-DF2": 1.76, "r²SCAN+rVV10": 1.6, "optB88-vdW": 1.8, "RPBE": 1.51, "range": "0.29 eV, 17% of their mean size (0.20 eV without RPBE)"}, "clean": {"rev-vdW-DF2": 0.45, "r²SCAN+rVV10": 0.53, "optB88-vdW": 0.42, "RPBE": 0.44}}, "top_above_the_free_molecule_eV": {"covered": {"rev-vdW-DF2": 0.96, "r²SCAN+rVV10": 0.66, "optB88-vdW": 0.92, "RPBE": 1.87, "range": "1.21 eV, 110% of their mean size (0.30 eV without RPBE)", "signs": "agree"}, "clean": {"rev-vdW-DF2": -1.17, "r²SCAN+rVV10": -1.28, "optB88-vdW": -1.17, "RPBE": -0.45}}, "top_above_the_products_eV": {"covered": {"rev-vdW-DF2": 1.14, "r²SCAN+rVV10": 1.05, "optB88-vdW": 1.01, "RPBE": 0.44, "range": "0.70 eV, 77% of their mean size (0.13 eV without RPBE)"}, "clean": {"rev-vdW-DF2": 0.65, "r²SCAN+rVV10": 0.71, "optB88-vdW": 0.62, "RPBE": 0.59}}, "reaction_energy_eV": {"covered": {"rev-vdW-DF2": 0.62, "r²SCAN+rVV10": 0.54, "optB88-vdW": 0.79, "RPBE": 1.07, "range": "0.53 eV, 70% of their mean size (0.25 eV without RPBE)", "signs": "agree"}, "clean": {"rev-vdW-DF2": -0.2, "r²SCAN+rVV10": -0.18, "optB88-vdW": -0.2, "RPBE": -0.15}}, "rates": {"about": "By transition-state theory, at kT/h over the highest in free energy of the top and the two sides, with no tunnelling, diffusion or count of equivalent paths. Where two fragments meet, a constant is per site, and is to be multiplied by both coverages. The adsorbate's atoms vibrate harmonically on a rigid slab, with imaginary modes and those under 50 cm⁻¹ raised to that, which understates the entropy of what is loosely bound. They leave out the layer's own vibrations and the entropy of its arrangements.", "°C": [200, 300, 400], "forward": {"rev-vdW-DF2_zero_point_change_to_the_top_eV": -0.1, "rev-vdW-DF2_prefactor_over_the_top_at_300_°C_per_s": "2.6e+14", "log10_rate_constant_per_s": {"rev-vdW-DF2": [-3.4, -0.2, 2.1], "r²SCAN+rVV10": [-1.7, 1.3, 3.3], "optB88-vdW": [-3.8, -0.5, 1.8], "RPBE": [-0.8, 2.0, 3.5], "range": [3.0, 2.5, 1.7], "range_without_RPBE": [2.1, 1.8, 1.5]}}, "backward": {"rev-vdW-DF2_zero_point_change_to_the_top_eV": -0.15, "rev-vdW-DF2_prefactor_over_the_top_at_300_°C_per_s": "4.8e+15", "log10_rate_constant_per_s": {"rev-vdW-DF2": [4.9, 7.0, 8.4], "r²SCAN+rVV10": [5.8, 7.7, 9.1], "optB88-vdW": [6.3, 8.1, 9.4], "RPBE": [12.3, 13.1, 13.1], "range": [7.4, 6.1, 4.7], "range_without_RPBE": [1.4, 1.1, 1.0]}}, "from_the_gas": {"about": "Of an ideal gas that is trapped at every collision, and then either leaves or takes this step, on 15 sites a nm². It assumes a free way to where the path begins, which may be a ready hole in the layer, so the real chance may be orders of magnitude lower.", "collisions_per_site_and_s_at_10_Pa": [11000.0, 9600.0, 8900.0], "log10_chance_per_collision_if_the_way_in_is_free": {"rev-vdW-DF2": [-13.4, -11.5, -10.1], "r²SCAN+rVV10": [-10.3, -8.9, -7.9], "optB88-vdW": [-13.1, -11.2, -9.9], "RPBE": [-23.2, -19.6, -17.5], "range": [12.9, 10.7, 9.6], "range_without_RPBE": [3.1, 2.6, 2.2]}}}, "in_rev-vdW-DF2": {"apart": {"AlH(CH3)2*": "H to 1 Sc; Al to a spectator's Br", "AlH(CH3)*": "Al to 2 Al and 1 Sc; H to 1 Sc; Al to a spectator's Br", "CH3*": "C to 1 Al and 1 Sc; H to 1 Sc"}, "along_the_path": {"before": {"eV_against_the_top_on_the_structures_mesh": -1.74, "parting_Al1–C6_Å": 1.96, "bonded": "H to 1 Al; Al to a spectator's Br"}, "top": {"eV_against_the_top_on_the_structures_mesh": 0.0, "parting_Al1–C6_Å": 3.88, "bonded": "Al to 2 Al and 1 Sc; H to 1 Al; Al to a spectator's Br (×2)"}}, "at_the_top": {"bonds_to_the_slab_Å": {"Al1–Al(s)": [2.77, 2.81], "Al1–Sc(s)": [3.14], "H10–Al(s)": [1.78]}, "own_bonds_Å": {"Al1–C2": 1.97, "Al1–H10": 1.77}, "bader_charge_e": 0.1, "bader_charges_e": {"Al1": 1.58, "C2": -0.7, "C6": -0.12}, "work_function_eV": {"the_layer_alone": 4.9, "with_it": 4.64}, "moment_of_the_cell_μB": 0.98, "wavenumbers_cm-1": "11 45 62 71 89 107 122 149 153 167 179 203 564 618 657 684 716 1081 1150 1174 1356 1358 1396 1397 2936 3012 3019 3037 3194 3198", "to_the_nearest_spectators_Å": ["Al1–Br(l) 2.63", "Al1–Br(l) 2.71", "H7–Br(l) 3.12"], "structure_Å": "Al1 0.00 0.00 2.07; C2 0.63 0.41 3.89; H3 0.05 1.21 4.37; H4 0.61 -0.49 4.52; H5 1.68 0.75 3.81; C6 -2.47 -1.48 4.68; H7 -3.33 -0.92 4.31; H8 -1.74 -0.99 5.32; H9 -2.37 -2.53 4.45; H10 -1.44 -0.81 1.44; Sc(s) -0.02 2.21 -0.16; Al(s) -1.50 -0.35 -0.29; Al(s) 1.42 -0.16 -0.31; Br(l) 0.84 -2.49 2.07; Br(l) -1.78 2.05 2.04; Br(l) -4.79 0.53 1.97"}}, "notes": ["AlH(CH3)2* is bound differently on the clean face (Al to 2 Al and 1 Sc; C to 1 Sc; H to 1 Al and 1 Sc), so the two faces' values are of unlike states.", "In RPBE the reactant lies above the free molecule at this structure, so barriers and rates from that state mean little there."], "doubts": ["Some of these results are doubtful; see the notes after them."], "notes_on_the_results": {"doubts": ["In rev-vdW-DF2 1 of 6 starts of AlH(CH3)2* on the clean face didn't stay as they were. The lowest of those became Al(CH3)2* + H*, 0.02 eV below the given state, which may be short-lived.", "In rev-vdW-DF2 2 of 5 starts of AlH(CH3)* didn't stay as they were. The lowest of those bonded to a spectator, or changed or pushed off one, 0.44 eV below the given state, which may be short-lived.", "In rev-vdW-DF2 1 of 5 starts of AlH(CH3)* on the clean face didn't stay as they were. The lowest of those became Al(CH3)* + H*, 0.14 eV above the given state, which may be short-lived."]}, "run_times": ["a search for a fragment's layers with the learned potential PET-MAD (80 atoms): 1,519 s on 16 vCPUs (AMD EPYC).", "anneals by molecular dynamics, and relaxations with a learned potential, and not DFT (74 atoms): 79 s on one shared H100.", "relaxations with a learned potential, and not DFT (74 atoms): 1 s on one shared H100.", "rev-vdW-DF2 relaxation of a slab in our DFT code, 4 runs (74 atoms): 36 to 45 s each on 16 vCPUs (AMD EPYC).", "rev-vdW-DF2 single point on a slab in our DFT code, with a search for lower electronic states, 5 runs (74 to 84 atoms): 49 to 533 s each on 16 vCPUs (AMD EPYC, Intel Xeon).", "a search for a fragment's poses with the learned potential PET-MAD (74 atoms): 1,032 s on 16 vCPUs (AMD EPYC).", "a search for a step's saddles with the learned potential PET-MAD, 2 runs (74 to 84 atoms): 1,682 to 1,776 s each on 16 vCPUs (AMD EPYC, Intel Xeon).", "a search for a fragment's poses among spectators with the learned potential PET-MAD (84 atoms): 588 s on 16 vCPUs (Intel Xeon).", "rev-vdW-DF2 search for a saddle and its ends in our DFT code, with the learned potential PET-MAD choosing the steps, 2 runs (84 atoms): 395 to 673 s each on 16 vCPUs (AMD EPYC).", "r²SCAN+rVV10 single point on a slab in our DFT code, with a search for lower electronic states, 3 runs (74 to 84 atoms): 253 to 316 s each on 16 vCPUs (AMD EPYC, Intel Xeon).", "optB88-vdW single point on a slab in our DFT code, with a search for lower electronic states, 3 runs (74 to 84 atoms): 22 to 248 s each on 16 vCPUs (AMD EPYC, Intel Xeon).", "RPBE single point on a slab in our DFT code, with a search for lower electronic states, 3 runs (74 to 84 atoms): 16 to 143 s each on 16 vCPUs (AMD EPYC).", "rev-vdW-DF2 force constants of an adsorbate by finite differences in our DFT code, 4 runs (84 atoms): 404 to 644 s each on 16 vCPUs (AMD EPYC, Intel Xeon)."]}